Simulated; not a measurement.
{"formula": "Sc5Ru4Cu", "space_group": "P4/mmm", "property": "plasma frequency and Fermi velocity", "method": {"name": "r²SCAN", "program": "The DFT code and BoltzTraP2 26.3.1", "known_error": "In our tests on 28 metals, its plasma frequencies missed the measured ones by 13% in the median and were mostly too high, most of all in the magnets Fe and FeSn, at 1.7 and 2.6 times the measured."}, "notes": ["BoltzTraP2 interpolated the bands from 814 irreducible k-points. The sums over the Fermi surface are at 300 K, without spin–orbit coupling. The plasma frequency is Drude's, unscreened. All electrons are taken to have one mean free path λ, which isn't calculated. Correlations that make electrons heavier are left out."], "structure": {"cell": {"a": 3.217, "c": 15.88}, "sites": [["Sc", "1a", 0, 0, 0], ["Sc", "2g", 0, 0, 0.1985], ["Sc", "2g", 0, 0, 0.3945], ["Ru", "2h", 0.5, 0.5, 0.1008], ["Ru", "2h", 0.5, 0.5, 0.304], ["Cu", "1d", 0.5, 0.5, 0.5]], "relaxed_in": "r²SCAN", "starting_structure": "a calculated one from the Alexandria database"}, "values": {"plasma_frequency_eV": 5.39, "rms_fermi_velocity_1e5_m_per_s": 6.02, "resistivity_times_mean_free_path_1e-16_ohm_m2": 10.8, "lowest_plasma_frequency_eV": 5.15, "highest_plasma_frequency_eV": 5.84, "resistivity_times_mean_free_path_along_best_axis_1e-16_ohm_m2": 10.1, "resistivity_times_mean_free_path_along_worst_axis_1e-16_ohm_m2": 11.2}, "ground_state": {"method": "r²SCAN", "program": "dft", "energy_above_hull_meV_per_atom": 14, "magnetic_order": "none"}, "notes_on_the_results": {"notes": ["The plasma frequency is 5.15 eV in the ab plane and 5.84 along c, with a root mean square of 5.39. On their own k-mesh, these sums have 0.50 states per eV and atom at the Fermi level.", "The resistivity times λ is 11.2 × 10⁻¹⁶ Ω m² in the ab plane and 10.1 along c, with a harmonic mean of 10.8."]}, "run_times": {"this_property": ["r²SCAN single point with band energies (10 atoms, 288 k-points, bands at 57 k-points): 20 s on 4 vCPUs (AMD EPYC).", "r²SCAN single point with band energies, 6 runs (10 atoms, 288 k-points): from 9 s (bands at 132 k-points) to 21 s (bands at 320 k-points) on 16 vCPUs (AMD EPYC), summing to 98 s.", "BoltzTraP2, band interpolation and Boltzmann transport, 4 runs (10 atoms, 9 bands): from 9 s (132 irreducible k-points) to 13 s (814 irreducible k-points) on 4 vCPUs (AMD EPYC), summing to 42 s.", "Together these used 30 vCPU-minutes."]}}